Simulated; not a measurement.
{"formula": "VO(AsO4)", "space_group": "Pnma", "property": "refractive index and optical absorption", "method": {"name": "r²SCAN by independent particles, moved to HSE06's gap, without excitons, local fields, phonons or spin–orbit coupling", "program": "dft", "known_error": "In our tests on 54 crystals with direct gaps over 1.2 eV, it missed the refractive index measured below the gap by 3% on average, while Abbe numbers were about a quarter too high, and absorption near the edge was often only half the measured."}, "notes": ["The onsets share the error of HSE06's gap. In our tests on 25 oxides of early transition metals to which it gave 2 to 4 eV, HSE06 missed the measured gap, mostly an edge of absorption, by 0.4 eV on average, and was usually too wide.", "The remaining notes are on the crystal's structure and ground state.", "In our tests on thirteen oxides of pentavalent V, the gap in r²SCAN was from 13% narrower than the measured one to 30% wider, and more often wider."], "values": {"refractive_index_at_long_wavelengths": 2.03, "electronic_permittivity": 4.12, "refractive_index_at_589_nm": 2.11, "refractive_index_at_589_nm_by_polarisation": {"along a": 2.11, "along b": 2.08, "along c": 2.13}, "birefringence_at_long_wavelengths": 0.05, "birefringence_at_589_nm": 0.056, "abbe_number": 18, "onset_of_direct_absorption_at_1_per_μm_eV": 3.67, "onset_above_band_gap_eV": 0.08, "onset_of_direct_absorption_at_10_per_μm_eV": 4.12, "direct_absorption_at_589_nm_per_μm": 0, "efficiency_of_an_ideal_solar_cell_0.5_μm_thick_by_direct_absorption_percent": 0.7}, "structure": {"cell": {"a": 7.816, "b": 6.336, "c": 7.323}, "sites": [["V", "4c", 0.1714, 0.25, 0.2366], ["As", "4c", 0.3806, 0.25, 0.6187], ["O", "4c", 0.0632, 0.25, 0.0027], ["O", "4c", 0.2018, 0.25, 0.4874], ["O", "4c", 0.3625, 0.25, 0.1695], ["O", "8d", 0.1204, 0.54, 0.2575]], "relaxed_in": "r²SCAN", "starting_structure": "a calculated one from the Materials Cloud three-dimensional crystals database, as copied in the data set Massive Atomic Diversity"}, "ground_state": {"method": "r²SCAN", "program": "dft", "energy_above_hull_meV_per_atom": 0, "magnetic_order": "none"}, "notes_on_the_results": {"notes": ["Every transition is moved up by 1.31 eV, which makes the least direct gap 3.59 eV, as in HSE06. That is also its band gap.", "The transition across r²SCAN's least direct gap, at Γ, is forbidden or nearly so: its Kane energy 2|p|²/m is under 0.01 eV. The first transition at that point whose mean Kane energy is 1 eV or more lies 2.04 eV higher.", "Some polarisation reaches 1 per μm at 3.62 eV, and at 3.98 eV all of them do, a spread of 0.36 eV. By axis, it is first reached at 3.98 eV along a, 3.62 eV along b and 3.90 eV along c.", "Up to 11 eV, the mean ε₂, smoothed, has 6 peaks, of which the lowest in energy and the most prominent are 4.3 at 4.5 eV, 4.9 at 6.0 eV, 4.3 at 7.0 eV and 4.5 at 7.8 eV."]}, "run_times": {"this_property": ["HSE06 single point with band energies (28 atoms, 36 k-points, bands at 1 k-point): 2.4 min on 16 vCPUs (AMD EPYC).", "r²SCAN single point with independent-particle optics, 2 runs (28 atoms, 48 k-points): 26 s (1 k-point for the optics, 59 empty bands) and 7.7 min (100 empty bands) on 4 vCPUs (AMD EPYC).", "Together these used 71 vCPU-minutes."]}}